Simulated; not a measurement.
{"formula": "La2RhPt7P", "space_group": "Amm2", "property": "electric field gradients and quadrupole couplings", "method": {"name": "r²SCAN", "program": "dft", "known_error": "In our tests on 74 crystals, 83 quadrupole couplings of various elements lay typically 10% from the measured ones, and within 25% four times in five, though small ones can be far off."}, "notes": ["The gradients are for atoms at rest. Vzz is the tensor's principal value of largest size. A coupling is the size of eQVzz/h, for the isotope's tabulated quadrupole moment Q (Stone, IAEA, INDC(NDS)-0833, 2021). A site's number counts its element's sites in the structure's order.", "Spin–orbit coupling is left out, which can move the gradients at and beside Pt. In our tests it moved some heavy elements' by next to nothing, and Bi's in Bi₂Se₃ by over half."], "caution": "Some of these results are doubtful; see the notes after them.", "values": {"sites": {"La": {"Vzz_1e21_V_per_m2": 5.2, "asymmetry": 0.33, "Vzz_axis": "along a", "isotope": "139La", "quadrupole_coupling_size_MHz": 25.9, "highest_NQR_line_MHz": 5.49}, "Rh": {"Vzz_1e21_V_per_m2": -6.16, "asymmetry": 0.38}, "Pt1": {"Vzz_1e21_V_per_m2": null}, "Pt2": {"Vzz_1e21_V_per_m2": null}, "Pt3": {"Vzz_1e21_V_per_m2": null}, "Pt4": {"Vzz_1e21_V_per_m2": null}, "P": {"Vzz_1e21_V_per_m2": 4.51, "asymmetry": 0.74}}}, "structure": {"cell": {"a": 4.273, "b": 17.524, "c": 5.416}, "sites": [["La", "4d", 0, 0.1208, 0], ["Rh", "2b", 0.5, 0, 0.1283], ["Pt", "2a", 0, 0, 0.4979], ["Pt", "4d", 0, 0.2006, 0.4969], ["Pt", "4e", 0.5, 0.1091, 0.4979], ["Pt", "4e", 0.5, 0.2481, 0.2414], ["P", "2b", 0.5, 0, 0.725]], "relaxed_in": "r²SCAN", "starting_structure": "a calculated one, made by putting other elements into a structure from the Materials Project or the Crystallography Open Database and relaxing it with the learned potential PET-OMat"}, "ground_state": {"method": "r²SCAN", "program": "dft", "energy_above_hull_meV_per_atom": 19, "magnetic_order": "none"}, "notes_on_the_results": {"notes": ["In 10²¹ V/m², Vzz comes out as +11.5 (asymmetry 0.70) at Pt1, −24.6 (asymmetry 0.33) at Pt2, +14.2 (asymmetry 0.62) at Pt3 and −19.6 (asymmetry 0.95) at Pt4. That isn't given as a value, since it's what is left of large parts that cancel, on which our codes have disagreed.", "At Rh and P, a coarser mesh of k-points may change the gradient by up to a quarter, or by 0.04 × 10²¹ V/m² where it is small.", "Where the asymmetry is near 1, Vzz's sign and axis say little."]}, "run_times": {"this_property": ["r²SCAN single point with electric field gradients (11 atoms, 972 k-points): 40 s on 16 vCPUs (Intel Xeon).", "r²SCAN single point with electric field gradients (11 atoms, 432 k-points): 76 s on 4 vCPUs (Intel Xeon).", "Together these used 16 vCPU-minutes."]}}